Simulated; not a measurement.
{"formula": "Sr2CaPd4In3", "space_group": "P-4m2", "property": "electric field gradients and quadrupole couplings", "method": {"name": "r²SCAN", "program": "our DFT code", "known_error": "In our tests on 74 crystals, 83 quadrupole couplings of various elements lay typically 10% from the measured ones, and within 25% four times in five, though small ones can be far off."}, "notes": ["The gradients are for atoms at rest. Vzz is the tensor's principal value of largest size. A coupling is the size of eQVzz/h, for the isotope's tabulated quadrupole moment Q (Stone, IAEA, INDC(NDS)-0833, 2021). A site's number counts its element's sites in the structure's order.", "Spin–orbit coupling is left out, which can move the gradients at and beside In. In our tests it moved some heavy elements' by next to nothing, and Bi's in Bi₂Se₃ by over half."], "caution": "Some of these results are doubtful; see the notes after them.", "structure": {"cell": {"a": 4.695, "c": 11.1}, "sites": [["Sr", "2g", 0, 0.5, 0.2754], ["Ca", "1a", 0, 0, 0], ["Pd", "1c", 0.5, 0.5, 0.5], ["Pd", "1d", 0, 0, 0.5], ["Pd", "2g", 0, 0.5, 0.8569], ["In", "1b", 0.5, 0.5, 0], ["In", "2g", 0, 0.5, 0.6165]], "relaxed_in": "r²SCAN", "starting_structure": "a calculated one from the Alexandria database"}, "values": {"sites": {"Sr": {"Vzz_1e21_V_per_m2": 1.22, "asymmetry": 0.89, "isotope": "87Sr", "quadrupole_coupling_size_MHz": 9.01, "highest_NQR_line_MHz": 1.4}, "Ca": {"Vzz_1e21_V_per_m2": 3.0, "asymmetry": 0.0, "isotope": "43Ca", "quadrupole_coupling_size_MHz": 2.96, "highest_NQR_line_MHz": 0.635}, "Pd1": {"Vzz_1e21_V_per_m2": 5.51, "asymmetry": 0.0, "isotope": "105Pd", "quadrupole_coupling_size_MHz": 88.0, "highest_NQR_line_MHz": 26.4}, "Pd2": {"Vzz_1e21_V_per_m2": 4.92, "asymmetry": 0.0, "isotope": "105Pd", "quadrupole_coupling_size_MHz": 78.5, "highest_NQR_line_MHz": 23.5}, "Pd3": {"Vzz_1e21_V_per_m2": 10.4, "asymmetry": 0.03, "isotope": "105Pd", "quadrupole_coupling_size_MHz": 166, "highest_NQR_line_MHz": 49.9}, "In1": {"Vzz_1e21_V_per_m2": 2.13, "asymmetry": 0.0, "Vzz_axis": "along c", "isotope": "115In", "quadrupole_coupling_size_MHz": 39.7, "highest_NQR_line_MHz": 6.62}, "In2": {"Vzz_1e21_V_per_m2": -2.85, "asymmetry": 0.22, "Vzz_axis": "along c (towards a neighbouring Pd)", "isotope": "115In", "quadrupole_coupling_size_MHz": 53.3, "highest_NQR_line_MHz": 8.85}}}, "ground_state": {"method": "r²SCAN", "program": "our DFT code", "energy_above_hull_meV_per_atom": 55, "magnetic_order": "none"}, "notes_on_the_results": {"notes": ["At In1, a coarser mesh of k-points changes the gradient by 8%.", "By Löwdin's projections, In1's p orbital along the axis of Vzz holds 0.76 electrons, and the two across it 0.79 each on average; In2's p orbital along the axis of Vzz holds 0.75 electrons, and the two across it 0.72 each on average. These counts move charge from anions to cations, so they compare only between sites with like neighbours, and to about 0.03 electron. In our tests an imbalance of under 0.2 electron followed the gradient poorly.", "The gradient at Pd1, Pd2 and Pd3 is what is left of large parts that cancel. In our repeats of gradients over 0.3 × 10²¹ V/m² that passed our other checks, our DFT code's and VASP's sizes differed by over a quarter at 3 of 36 sites of Pd and 12 of 55 of Pt.", "At Sr, Ca, Pd1, Pd2 and Pd3, a coarser mesh of k-points may change the gradient by up to a quarter, or by 0.04 × 10²¹ V/m² where it is small.", "Where the asymmetry is near 1, Vzz's sign and axis say little."]}, "run_times": {"this_property": ["Our DFT code, r²SCAN single point with electric field gradients, 2 runs (10 atoms): 18 s (768 k-points) and 26 s (1,620 k-points) on 16 vCPUs (AMD EPYC).", "Our DFT code, r²SCAN single point (10 atoms, 384 k-points): 44 s on 4 vCPUs (AMD EPYC).", "Together these used 15 vCPU-minutes."]}}